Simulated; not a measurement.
{"formula": "Ba2Sn3S8", "space_group": "C2/m", "property": "relaxed structure and formation energy", "method": {"name": "r²SCAN+rVV10", "program": "dft", "known_error": "On compounds with a large volume per atom in our tests, it missed measured formation enthalpies by 0.06 eV per atom and volumes by 1.7% on average. Its competing phases and elements may have used any of our builds. Put on one zero, their energies agreed within 0.13 meV per atom in nine of ten, but about one magnetic run in fifty ended in another state."}, "notes": ["A learned potential took the relaxation's first steps, and DFT finished it. No distortion of lower symmetry was looked for, except any that an order of spins or orbitals brings, so the crystal may be unstable against one.", "The values with spin–orbit coupling rest on a further run, with no atom moved. All the others leave it out.", "The hull is built from a list of measured and predicted phases of these elements, in the same method. Most of those were relaxed by a learned potential and then loosely by DFT, which in a few left the potential's cell as it was.", "A label such as Sn1 counts that element's sites, in the structure's order.", "The formation energy is relative to bcc Ba, grey Sn and orthorhombic S₈.", "Our list of phases has no other structure of this formula, so none was compared.", "The gap in r²SCAN+rVV10 is typically 20 to 30% too narrow, by our tests."], "structure": {"cell": {"a": 14.926, "b": 7.628, "c": 6.589, "beta": 108.4}, "sites": [["Ba", "4i", 0.2679, 0, 0.8303], ["Sn", "2a", 0, 0, 0], ["Sn", "4h", 0, 0.2596, 0.5], ["S", "4i", 0.1004, 0, 0.4006], ["S", "4i", 0.386, 0, 0.5208], ["S", "8j", 0.0977, 0.2309, 0.8912]], "relaxed_in": "r²SCAN+rVV10", "before_relaxation": {"source": "a calculated one from the Alexandria database", "space_group": "C2/m", "cell": {"a": 15.033, "b": 7.759, "c": 6.685, "beta": 108.45}, "sites": [["Ba", "4i", 0.2701, 0, 0.8315], ["Sn", "2a", 0, 0, 0], ["Sn", "4h", 0, 0.2591, 0.5], ["S", "4i", 0.1001, 0, 0.4014], ["S", "4i", 0.3858, 0, 0.5168], ["S", "8j", 0.0986, 0.2284, 0.8897]]}}, "values": {"formation_energy_eV_per_atom": -1.101, "energy_above_hull_meV_per_atom": 75, "cohesive_energy_eV_per_atom": 4.14, "band_gap_eV": 1.37, "gap_is_direct": false, "least_direct_gap_eV": 1.48, "density_g_per_cm3": 4.14, "volume_Å3_per_atom": 27.38, "magnetic_order": "none", "formation_energy_with_spin_orbit_eV_per_atom": -1.098, "band_gap_with_spin_orbit_eV": 1.37, "least_direct_gap_with_spin_orbit_eV": 1.48, "dimensions_of_bonding": 3, "is_polar": false, "nearest_neighbours_Å": {"Sn–S": 2.53, "Ba–S": 3.05}, "neighbours": {"Ba": "6 S at 3.05 to 3.22 Å [BaS₆ trigonal prism]", "Sn1": "6 S (4 at 2.53 and 2 at 2.59 Å) [SnS₆ octahedron, angles 85 to 95°]", "Sn2": "6 S (2 at 2.53, 2 at 2.54 and 2 at 2.69 Å) [SnS₆ octahedron, angles 83 to 101°]", "S1": "3 Sn (1 at 2.59 and 2 at 2.69 Å) and 1 Ba at 3.13 Å", "S2": "2 Sn at 2.53 Å (93° apart) and 1 Ba at 3.09 Å", "S3": "2 Sn at 2.53 and 2.54 Å (99° apart) and 2 Ba at 3.05 and 3.22 Å"}, "shortest_distances_of_other_pairs_Å": {"Sn–Sn": 3.67}, "lowest_mixture_of_other_formulas": [{"formula": "BaSnS3", "space_group": "Pnma", "share_of_atoms": 0.769, "formation_energy_eV_per_atom": -1.373, "structure_is_from": "the Materials Project"}, {"formula": "SnS2", "space_group": "P-3m1", "share_of_atoms": 0.231, "formation_energy_eV_per_atom": -0.521, "structure_is_from": "the Materials Project"}], "energy_above_that_mixture_meV_per_atom": 75}, "notes_on_the_results": {"notes": ["Through its 6 S, Ba shares edges with 2 Ba and 3 Sn, and corners with 7 Sn. Through its 6 S, Sn1 shares edges with 2 Ba and 4 Sn, and corners with 6 Ba. Through its 6 S, Sn2 shares edges with 2 Ba and 4 Sn, and corners with 4 Ba.", "The relaxed crystal is itself among the listed phases, one from Alexandria.", "No moments survive from a start with parallel spins.", "The band gap is indirect, from a point near k = (0.19, 0.47, 0.1) to Γ. The least direct gap lies at the zone-boundary point k = (1, 0, −0.5). Here k is in the reciprocal axes of the conventional cell."]}, "run_times": {"relaxation_and_ground_state": ["The learned potential PET-MAD, first guess at the structure, which DFT may not use (13 atoms): 11 s on 4 vCPUs (Intel Xeon).", "r²SCAN+rVV10 single point, 2 runs (13 atoms): 10 s (24 k-points) and 22 s (30 k-points, spin-polarised) on 4 vCPUs (AMD EPYC).", "r²SCAN+rVV10 single point (13 atoms, 120 k-points): 8 s on 16 vCPUs (AMD EPYC).", "r²SCAN+rVV10 relaxation (13 atoms, 30 k-points, 5 steps): 7 s on 16 vCPUs (AMD EPYC).", "r²SCAN+rVV10 single point with band energies, 2 runs (13 atoms, 30 k-points): 5 s (bands at 25 k-points) and 8 s (bands at 62 k-points) on 16 vCPUs (AMD EPYC).", "r²SCAN+rVV10 single point with band energies (13 atoms, 30 k-points, bands at 15 k-points): 15 s on 4 vCPUs (AMD EPYC).", "r²SCAN+rVV10+SOC single point with band energies (13 atoms, 24 k-points, bands at 11 k-points): 12 s on 16 vCPUs (AMD EPYC).", "Together these used 15 vCPU-minutes."]}}